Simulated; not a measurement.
{"formula": "CsK2I3", "space_group": "Immm", "property": "refractive index and optical absorption", "method": {"name": "r²SCAN with spin–orbit coupling, by independent particles, with the shift that would give HSE06's gap without the coupling, and without excitons, local fields or phonons", "program": "dft", "known_error": "In our tests it missed 15 measured gaps of compounds of Tl, Pb or Bi by 0.4 eV on average, mostly too low, and eight refractive indices were 4% too high."}, "notes": ["Each transition is smeared by 0.1 eV, which limits how well an onset is placed.", "The onsets rest on HSE06's gap, which is too narrow in such halides, and leave out excitons, which lower a real edge and so take back part of that error. In our tests on five, that gap lay from 1.5 eV under the measured edge of absorption to 0.3 above it.", "The remaining notes are on the crystal's structure and ground state.", "The gap of a halide in r²SCAN+rVV10 is typically 25 to 35% too narrow, by our tests.", "With spin–orbit coupling a gap in r²SCAN+rVV10 is usually too narrow, so it needn't be nearer the real one than the gap without."], "caution": "The crystal's structure or ground state is in some doubt; see the notes after the results.", "structure": {"cell": {"a": 5.073, "b": 7.312, "c": 15.422}, "sites": [["Cs", "2a", 0, 0, 0], ["K", "4i", 0, 0, 0.3359], ["I", "2d", 0.5, 0, 0.5], ["I", "4j", 0.5, 0, 0.1815]], "relaxed_in": "r²SCAN+rVV10", "starting_structure": "a calculated one from the Alexandria database"}, "values": {"refractive_index_at_long_wavelengths": 1.72, "electronic_permittivity": 2.94, "refractive_index_at_589_nm": 1.75, "refractive_index_at_589_nm_by_polarisation": {"along a": 1.75, "along b": 1.76, "along c": 1.76}, "birefringence_at_long_wavelengths": 0.003, "birefringence_at_589_nm": 0.004, "abbe_number": 26, "onset_of_direct_absorption_at_1_per_μm_eV": 4.64, "onset_above_band_gap_eV": 0.03, "onset_of_direct_absorption_at_10_per_μm_eV": 5.46, "direct_absorption_at_589_nm_per_μm": 0, "efficiency_of_an_ideal_solar_cell_0.5_μm_thick_by_direct_absorption_percent": 0.0}, "ground_state": {"method": "r²SCAN+rVV10", "program": "dft", "energy_above_hull_meV_per_atom": 30, "magnetic_order": "none"}, "notes_on_the_results": {"notes": ["Every transition is moved up by 0.39 eV, which without the coupling would make the least direct gap 4.90 eV, as in HSE06. The coupling narrows r²SCAN's least direct gap by 0.30 eV, to 4.22 eV, which the shift makes 4.60 eV. It narrows r²SCAN's band gap by 0.30 eV, and the same change turns the 4.90 eV in HSE06 into 4.60 eV.", "The polarisations' onsets lie close together: their spread, from where one reaches 1 per μm to where all do, is 0.01 eV.", "Up to 12 eV, the mean ε₂, smoothed by 0.1 eV, has peaks of 4.1 at 6.8 eV and 4.7 at 8.5 eV.", "Without the coupling, by the same functional and shift, absorption would reach 1 per μm at 4.93 eV, which is 0.03 eV above its band gap of 4.90 eV; the index at 589 nm would be 1.75; the Abbe number would be 26.9; a film's efficiency would be 0.0%.", "The remaining notes are on the crystal's structure and ground state.", "Another structure of this formula, one from OQMD in space group P-3m1, lies 10 meV per atom below the crystal."]}, "run_times": {"this_property": ["r²SCAN single point, 2 runs (6 atoms): 9 s (48 k-points) and 11 s (135 k-points) on 4 vCPUs (Intel Xeon).", "r²SCAN single point with band energies, 2 runs (6 atoms, 48 k-points): 6 s (bands at 4 k-points) and 13 s (bands at 42 k-points) on 4 vCPUs (Intel Xeon).", "HSE06 single point with band energies (6 atoms, 32 k-points, bands at 3 k-points): 16 s on 16 vCPUs (Intel Xeon).", "r²SCAN+SOC single point with band energies (6 atoms, 48 k-points, with a search for the band edges over many further k-points): 12 s on 16 vCPUs (Intel Xeon).", "r²SCAN+SOC single point with independent-particle optics (6 atoms, 48 k-points, 3,072-point k-mesh for the optics, 172 bands): 9.1 min on 16 vCPUs (Intel Xeon).", "r²SCAN single point with independent-particle optics (6 atoms, 48 k-points, 3,072-point k-mesh for the optics, 86 bands): 53 s on 16 vCPUs (Intel Xeon).", "r²SCAN single point with independent-particle optics (6 atoms, 64 k-points, 32-point k-mesh for the optics, 86 bands, k·p interpolation between the k-points): 40 s on 4 vCPUs (Intel Xeon).", "Together these used 2.9 vCPU-hours."]}}